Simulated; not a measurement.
{"formula": "K3Ce3PaSe8", "space_group": "R-3m", "property": "band gap", "method": {"name": "HSE06, without phonons or spin–orbit coupling", "program": "dft", "known_error": "We have no test on such magnets, and in our tests on four magnetic dioxides of actinides HSE06 missed the measured gap by 0.3 eV on average."}, "notes": ["Spin–orbit coupling, which is left out, splits a partly filled f shell, and may change this gap markedly.", "The remaining notes are on the crystal's structure and ground state.", "Few compounds of Pa have been made, so a missing competing phase is likelier than usual.", "r²SCAN leaves the 4f electron of trivalent Ce at the Fermi level, which can make an insulator a metal. A partly filled 4f shell has several states in r²SCAN, and a calculation can end in one that is up to 0.1 eV per atom above the lowest.", "A partly filled 5f shell has several states in r²SCAN, and a calculation can end in one that is up to 0.1 eV per atom above the lowest, with another gap and another ranking of the magnetic orders.", "r²SCAN puts the filled 5f levels of protactinium too high and the empty ones too low, so the real gap may be much wider than r²SCAN's.", "r²SCAN+rVV10 can choose the wrong magnetic order, or give one to a crystal that really has none."], "caution": "The crystal's structure or ground state is in some doubt; see the notes after the results.", "structure": {"cell": {"a": 8.661, "c": 22.787}, "sites": [["K", "9d", 0.5, 0, 0.5], ["Ce", "9e", 0.5, 0, 0], ["Pa", "3a", 0, 0, 0], ["Se", "6c", 0, 0, 0.2623], ["Se", "18h", 0.161, 0.839, 0.0689]], "relaxed_in": "r²SCAN+rVV10", "starting_structure": "a calculated one from the Alexandria database"}, "values": {"band_gap_eV": 1.97, "gap_type": "direct", "valence_top_at": "Γ", "conduction_bottom_at": "Γ", "least_direct_gap_eV": 1.97, "band_gap_with_spin_orbit_eV": null}, "ground_state": {"method": "r²SCAN+rVV10", "program": "dft", "energy_above_hull_meV_per_atom": 23, "band_gap_eV": 0.69, "band_gap_with_spin_orbit_eV": 0.53, "magnetic_order": "ferromagnetic", "kind_of_order_is_decided_in_this_method": false}, "notes_on_the_results": {"notes": ["Both edges belong to the majority spin.", "HSE06 with spin–orbit coupling isn't set up here for magnets. The change that the coupling makes in r²SCAN+rVV10 would leave a gap of 1.81 eV, but what it does to this partly filled shell there needn't hold in HSE06.", "The remaining notes are on the crystal's structure and ground state.", "The ground state's moments on protactinium are the spins alone, without the orbital moments that spin–orbit coupling brings. The real moments on protactinium, and their order, may be quite different, or they may vanish.", "The magnetic order is undecided, since the lowest states are too close to rank with confidence."]}, "run_times": {"this_property": ["HSE06 single point with band energies, 2 runs (15 atoms, 16 k-points, bands at 2 k-points, spin-polarised): 3.2 to 4.7 min each on 16 vCPUs (Intel Xeon).", "PBEsol+U single point, 6 runs (15 atoms, 9 k-points, spin-polarised): 27 s to 5.9 min each on 4 vCPUs (Intel Xeon), summing to 24 min.", "PBEsol+U search for the lowest filling of the orbitals (15 atoms, 9 k-points, spin-polarised, light settings): 2.1 min on 4 vCPUs (Intel Xeon).", "Together these used 3.9 vCPU-hours."]}}